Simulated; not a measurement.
{"series": "A film of a tetragonal (P4mm) perovskite-type crystal (001), 17 cation planes thick, ending in BO₂, at the polar bulk's lattice, between Pt(001) electrodes, with Nb in place of all the outermost cations at the top face", "what_changes": "the film", "about": "These values are gathered from the members' own records, and the series may have further members that aren't given here. A pair of members is compared in the methods that have both. The methods disagree on it if two put it in opposite orders, each by more than any stated margin, and it's otherwise too close to tell if one is within that margin. Signs are counted likewise. A percentage is null where the mean size is within the margin. Agreement between methods doesn't show that they're right.", "quantities": [{"quantity": "the electron barrier at the top electrode, with the polarisation pointing towards it, with HSE06's band edges, in eV", "methods_and_checks": ["Each is a shorted, periodic stack at 0 K, relaxed in r²SCAN+rVV10 in VASP from one domain, with interfaces that the learned potential PET-MAD proposed. The other methods are single points on that structure. The electrodes are strained onto the film, by amounts and in cells that can differ between members. An alloy is one ordered arrangement. A stack with an electrode of pure Fe, Co or Ni has collinear spin, and any other has no spin, even if it's magnetic. A barrier is the distance from the Fermi level to the film's band edge, extrapolated to its outermost cations along the straight line of the electrostatic potential at its middle's atoms, whose slope is the field. In a polar (001) fluorite that line is fitted with a tail from each face, which falls to 31% a plane, so its field is the one that the middle would have without the faces' distortions. The values with HSE06's edges are r²SCAN+rVV10's, moved by HSE06's shift of the edge in the film's bulk, so for one bulk their changes are r²SCAN+rVV10's own. These ideal interfaces miss our marks against measured ones, which are rough, oxidised and full of defects. Our 52 barriers with HSE06's edges are a mean of 0.6 eV (28%) off, counting three that we couldn't calculate as wholly wrong, and their changes between electrodes 0.47 eV (94%), with 71% of signs right. In GaN the Fermi level always came out too near the valence band, by up to 1.2 eV. In our own tests, HSE06 in the whole stack differed from its edges alone by a mean of 0.15 eV, and by up to 0.7 (25%). An electrode twice as thick moved two stacks' barriers by up to 0.07 eV (3%), and Quantum ESPRESSO matched VASP's PBEsol barriers to a mean of 0.01 eV (under 1%). Faces of nearly the same energy can have very different barriers, and the search can miss a lower one. Between HfO₂, Hf₀.₅Zr₀.₅O₂ and ZrO₂ on one electrode, beyond the usual shift between those films, 30% of the barriers differed by over 0.25 eV (14% of their mean), and the worst by 2.5 eV, which can reverse the change on switching. So such a difference may come from the face that was found, and not from the film or electrode."], "members": [{"member": "BaTiO₃", "note": "Its cell has 16 Å², with an electrode strained by up to 1%. Polarised downwards: Its polarisation reversed. It has doubts on a band edge that may pin a lower method. ", "HSE06's edges on r²SCAN+rVV10's line-up": 1.1}, {"member": "PbTiO₃", "note": "Its cell has 15 Å², with an electrode strained by up to 1%. It has doubts on a band edge that may pin a lower method.", "HSE06's edges on r²SCAN+rVV10's line-up": 1.3}]}, {"quantity": "the electron barrier at the top electrode, with the polarisation pointing towards it, in eV", "methods_and_checks": ["Each is a shorted, periodic stack at 0 K, relaxed in r²SCAN+rVV10 in VASP from one domain, with interfaces that the learned potential PET-MAD proposed. The other methods are single points on that structure. The electrodes are strained onto the film, by amounts and in cells that can differ between members. An alloy is one ordered arrangement. A stack with an electrode of pure Fe, Co or Ni has collinear spin, and any other has no spin, even if it's magnetic. A barrier is the distance from the Fermi level to the film's band edge, extrapolated to its outermost cations along the straight line of the electrostatic potential at its middle's atoms, whose slope is the field. In a polar (001) fluorite that line is fitted with a tail from each face, which falls to 31% a plane, so its field is the one that the middle would have without the faces' distortions. These ideal interfaces miss our marks against measured ones, which are rough, oxidised and full of defects. Our 52 barriers with HSE06's edges are a mean of 0.6 eV (28%) off, counting three that we couldn't calculate as wholly wrong, and their changes between electrodes 0.47 eV (94%), with 71% of signs right. In GaN the Fermi level always came out too near the valence band, by up to 1.2 eV. In our own tests, HSE06 in the whole stack differed from its edges alone by a mean of 0.15 eV, and by up to 0.7 (25%). An electrode twice as thick moved two stacks' barriers by up to 0.07 eV (3%), and Quantum ESPRESSO matched VASP's PBEsol barriers to a mean of 0.01 eV (under 1%). Faces of nearly the same energy can have very different barriers, and the search can miss a lower one. Between HfO₂, Hf₀.₅Zr₀.₅O₂ and ZrO₂ on one electrode, beyond the usual shift between those films, 30% of the barriers differed by over 0.25 eV (14% of their mean), and the worst by 2.5 eV, which can reverse the change on switching. So such a difference may come from the face that was found, and not from the film or electrode."], "members": [{"member": "BaTiO₃", "note": "Its cell has 16 Å², with an electrode strained by up to 1%. Polarised downwards: Its polarisation reversed. It has doubts on a band edge that may pin a lower method. ", "r²SCAN+rVV10": 0.71, "PBEsol": 0.5, "LDA": 0.43, "RPBE": 0.56, "TASK": 0.88}, {"member": "PbTiO₃", "note": "Its cell has 15 Å², with an electrode strained by up to 1%. It has doubts on a band edge that may pin a lower method.", "r²SCAN+rVV10": 0.77, "PBEsol": 0.54, "LDA": 0.48, "RPBE": 0.6, "TASK": 0.96}], "agreement": {"margin": 0.05, "all methods": {"on_each_member's_sign": {"agree": 2, "disagree": 0}, "on_each_pair's_order": {"agree": 0, "disagree": 0, "too_close_to_tell": 1}}, "PBEsol against r²SCAN+rVV10": {"on_each_member's_sign": {"agree": 2, "disagree": 0}, "on_each_pair's_order": {"agree": 0, "disagree": 0, "too_close_to_tell": 1}, "mean_difference": -0.22, "mean_absolute_difference_as_percent_of_the_mean_size": 29.7, "mean_absolute_difference_in_changes_between_members_as_percent_of_their_mean_size": 33.3}, "LDA against r²SCAN+rVV10": {"on_each_member's_sign": {"agree": 2, "disagree": 0}, "on_each_pair's_order": {"agree": 0, "disagree": 0, "too_close_to_tell": 1}, "mean_difference": -0.285, "mean_absolute_difference_as_percent_of_the_mean_size": 38.5, "mean_absolute_difference_in_changes_between_members_as_percent_of_their_mean_size": 16.7}, "RPBE against r²SCAN+rVV10": {"on_each_member's_sign": {"agree": 2, "disagree": 0}, "on_each_pair's_order": {"agree": 0, "disagree": 0, "too_close_to_tell": 1}, "mean_difference": -0.16, "mean_absolute_difference_as_percent_of_the_mean_size": 21.6, "mean_absolute_difference_in_changes_between_members_as_percent_of_their_mean_size": 33.3}, "TASK against r²SCAN+rVV10": {"on_each_member's_sign": {"agree": 2, "disagree": 0}, "on_each_pair's_order": {"agree": 1, "disagree": 0}, "mean_difference": 0.18, "mean_absolute_difference_as_percent_of_the_mean_size": 24.3, "mean_absolute_difference_in_changes_between_members_as_percent_of_their_mean_size": 33.3}}}, {"quantity": "the upward polarisation in the film's middle, as a share of the bulk's at the same strain, after relaxing from the upward state", "methods_and_checks": ["Each is a shorted, periodic stack at 0 K, relaxed in r²SCAN+rVV10 in VASP from one domain, with interfaces that the learned potential PET-MAD proposed. The other methods are single points on that structure. The electrodes are strained onto the film, by amounts and in cells that can differ between members. An alloy is one ordered arrangement. A stack with an electrode of pure Fe, Co or Ni has collinear spin, and any other has no spin, even if it's magnetic. The barriers' changes on switching also miss our mark. Eight are a mean of 0.7 eV (130%) from measured ones, which is worse than guessing no change. SrRuO₃'s screening length on BaTiO₃ is 2.1 and 3.4 times two measured ones. An electrode twice as thick moved two stacks' changes by 0.05 eV (14 and 10%). Faces of nearly the same energy can have very different barriers, and the search can miss a lower one. Between HfO₂, Hf₀.₅Zr₀.₅O₂ and ZrO₂ on one electrode, beyond the usual shift between those films, 30% of the barriers differed by over 0.25 eV (14% of their mean), and the worst by 2.5 eV, which can reverse the change on switching. So such a difference may come from the face that was found, and not from the film or electrode."], "members": [{"member": "BaTiO₃", "note": "Its cell has 16 Å², with an electrode strained by up to 1%. Polarised downwards: Its polarisation reversed. It has doubts on a band edge that may pin a lower method. ", "r²SCAN+rVV10": 1.06}, {"member": "PbTiO₃", "note": "Its cell has 15 Å², with an electrode strained by up to 1%. It has doubts on a band edge that may pin a lower method.", "r²SCAN+rVV10": 0.98}]}, {"quantity": "the downward polarisation in the film's middle, as a share of the bulk's at the same strain, after relaxing from the downward state", "methods_and_checks": ["Each is a shorted, periodic stack at 0 K, relaxed in r²SCAN+rVV10 in VASP from one domain, with interfaces that the learned potential PET-MAD proposed. The other methods are single points on that structure. The electrodes are strained onto the film, by amounts and in cells that can differ between members. An alloy is one ordered arrangement. A stack with an electrode of pure Fe, Co or Ni has collinear spin, and any other has no spin, even if it's magnetic. The barriers' changes on switching also miss our mark. Eight are a mean of 0.7 eV (130%) from measured ones, which is worse than guessing no change. SrRuO₃'s screening length on BaTiO₃ is 2.1 and 3.4 times two measured ones. An electrode twice as thick moved two stacks' changes by 0.05 eV (14 and 10%). Faces of nearly the same energy can have very different barriers, and the search can miss a lower one. Between HfO₂, Hf₀.₅Zr₀.₅O₂ and ZrO₂ on one electrode, beyond the usual shift between those films, 30% of the barriers differed by over 0.25 eV (14% of their mean), and the worst by 2.5 eV, which can reverse the change on switching. So such a difference may come from the face that was found, and not from the film or electrode."], "members": [{"member": "BaTiO₃", "note": "Its cell has 16 Å², with an electrode strained by up to 1%. Polarised downwards: Its polarisation reversed. It has doubts on a band edge that may pin a lower method. ", "r²SCAN+rVV10": -1.06}, {"member": "PbTiO₃", "note": "Its cell has 15 Å², with an electrode strained by up to 1%. It has doubts on a band edge that may pin a lower method.", "r²SCAN+rVV10": 1.03}]}]}